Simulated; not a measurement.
{"compound": "Ti(C9H15N2)(C5H5)Cl2", "formula": "C14H20Cl2N2Ti", "g_per_mol": 335.1, "ligands_with_charges_guessed_from_their_bond_lengths": {"C9H15N2": "CC(C)c1cc(C(C)C)[n-]n1, bound by 2 N", "C5H5": "c1cc[cH-]c1, bound by 5 C", "Cl": "[Cl-], bound by 1 Cl"}, "crystal": "The start is a measured structure (at 123 K, Nomura et al., 2011, doi:10.1021/ma200018z; COD 1501784). As it's used here, it's in P2_1/c and is made of molecules, with 12 C14H20Cl2N2Ti in a primitive cell.", "method": "Plane-wave PAW DFT in VASP 6.6.1, at 520 eV, without spin–orbit coupling. rev-vdW-DF2 relaxed the crystal, with its cell and in its starting symmetry unless a mode at Γ proved clearly unstable, and the free molecule. r²SCAN-D4, r²SCAN+rVV10 and, in all but the dearest crystals, PBE0-D4 are single points on those structures. The compound is taken to stay this crystal and to evaporate whole: melting, other crystal forms, the loss of a ligand and decomposition weren't calculated, so a value doesn't show that it can be sublimed. Each molecule is in a cube that keeps it over 9 Å from its images, with a dipole correction. The crystal's k-mesh is 2×1×1 for its energies, in a primitive cell of 12.5×15.0×25.6 Å, and repeats over at least 10.5 Å for its relaxation. PBE0's exact exchange is cut off at 7 Å in both phases. No larger or smaller molecule was tried in the vapour. Its vibrations weren't calculated, so it has no vapour pressure, and the crystal's stability is untested.", "known_errors": ["In a check against measurements, rev-vdW-DF2 met our marks for enthalpies and temperatures, but missed our mark for changes between like compounds. They're mostly halides, carbonyls, cyclopentadienyls and β-diketonates, with no amide or alkoxide. Some vibrations, single points and gases' shapes were redone after its first scores.", "On 69 measured crystals the enthalpy's mean error was 13% in rev-vdW-DF2, 13% in r²SCAN-D4, 19% in r²SCAN+rVV10 and 11% in PBE0-D4, with biases of +8%, +3%, +17% and +3%. Part of that is the measurements', as two of one compound differ by 13% on average, in the 39 that have several. In rev-vdW-DF2 the change between 92 like pairs was off by 14 kJ/mol (81% of its mean size), with the right sign in 40 of the 53 changes of 10 kJ/mol or more.", "On 29, the kelvins at which a measured pressure is reached were off by 8%, 12%, 8% and 12%, in that order of methods, and the pressures by a mean 1.0, 1.6, 1.0 and 1.7 powers of ten. For the 16 metal-organics, hypothetical packings included, log10 of the calculated pressure over the measured one averaged +1.2, +1.9, +0.1 and +2.4, and 9 M(acac)3's entropies of sublimation were 12 to 20% too high, which r²SCAN+rVV10's high enthalpies offset.", "Hypothetical packings were off by 24% in 25 enthalpies and 15% in 6 temperatures, in rev-vdW-DF2. The worst temperature, ZrBr4's, was off by -44%.", "A second DFT program, our DFT code, repeated 44 early crystals' static energies on the same structures. It differed by a mean 1.5% in r²SCAN+rVV10, but was always lower in rev-vdW-DF2: by 4 to 7% for compounds with carbon, and by up to 18% for halides.", "In small crystals, 680 eV (six tested) or finer grids (five) moved the static energies by 0.6% at most. Another 3 Å on the least vacuum and the mesh's least repeat (eleven) moved them by up to 0.3%, or 2% in SbI3. A larger cell for the vibrations moved six crystals' entropies by up to 1.6%, and their lowest optical modes by up to 7%, but in 39 whose first cell had forces of over 0.04 eV/Å it moved the entropy by up to 6%, and in 17 of those a low mode by 10 to 58%. ", "For a random 30 early molecules of over 35 atoms, a longer search of the gas's shapes, from another seed, gained at most 0.6 kJ/mol (0.3% of the static energy). "], "spin": {"net_unpaired_electrons": "0", "about": "No other spin of the crystal's own molecule was calculated."}, "sublimation": [{"change": "Ti(C9H15N2)(C5H5)Cl2, crystal → Ti(C9H15N2)(C5H5)Cl2, gas", "static_energy_kJ_per_mol": {"rev-vdW-DF2": 128.9, "r²SCAN-D4": 114.4, "r²SCAN+rVV10": 132.6, "PBE0-D4": 113.0, "range": "19.6 kJ/mol, 16% of their mean size"}, "enthalpy_at_298_K_kJ_per_mol_guessed_as_2RT_less": {"rev-vdW-DF2": 123.9, "r²SCAN-D4": 109.5, "r²SCAN+rVV10": 127.7, "PBE0-D4": 108.0, "range": "19.7 kJ/mol, 17% of their mean size"}}], "parts_of_the_first_static_energy_kJ_per_mol": {"parting_the_rigid_molecules_in_rev-vdW-DF2": 138.7, "their_relaxing_in_the_gas_in_rev-vdW-DF2": -9.8, "the_D4_term_of_r²SCAN-D4": 67.8, "the_D4_term_of_PBE0-D4": 112.4}, "in_rev-vdW-DF2": {"mean_bonds_Å": {"measured": {"Ti–Cl": 2.294, "Ti–N": 2.009, "Ti–C": 2.349}, "relaxed_crystal": {"Ti–Cl": 2.297, "Ti–N": 2.019, "Ti–C": 2.366}, "gas": {"Ti–Cl": 2.272, "Ti–N": 2.029, "Ti–C": 2.374}}, "crystal": {"density_g_per_cm3": 1.41, "short_contacts_between_molecules_Å": {"C···C": 3.15, "Cl···H": 2.68, "C···H": 2.76}, "space_group": "P2_1/c", "hall_symbol": "-P 2ybc", "cell_Å_and_degrees": [12.454, 14.976, 25.569, 90.0, 96.793, 90.0], "fractional_sites": "Ti 0.2556 0.3877 0.2647; Ti 0.0629 0.6546 0.4031; Ti 0.4236 0.6369 0.0697; Cl 0.3851 0.4977 0.2838; Cl 0.2120 0.3653 0.3477; Cl 0.0955 0.6649 0.3170; Cl 0.9267 0.5491 0.3913; Cl 0.3052 0.5183 0.0589; Cl 0.4513 0.6497 0.9832; N 0.3690 0.3065 0.2405; N 0.2829 0.2568 0.2525; N 0.0399 0.7880 0.4079; N 0.9617 0.7429 0.4307; N 0.3810 0.7666 0.0746; N 0.3107 0.7140 0.0982; C 0.3899 0.1680 0.2124; C 0.4352 0.2541 0.2157; C 0.2926 0.1727 0.2355; C 0.5748 0.2392 0.1530; C 0.6288 0.2780 0.2485; C 0.2596 0.0087 0.2420; C 0.1554 0.1186 0.2922; C 0.5410 0.2878 0.2012; C 0.2098 0.1022 0.2423; C 0.1965 0.4583 0.1842; C 0.1520 0.5067 0.2246; C 0.1508 0.3717 0.1819; C 0.0790 0.4498 0.2471; C 0.0792 0.3658 0.2212; C 0.9404 0.8877 0.4447; C 0.0291 0.8760 0.4158; C 0.9001 0.8022 0.4536; C 0.1965 0.9042 0.3723; C 0.1276 0.0203 0.4321; C 0.8230 0.6897 0.5116; C 0.7066 0.7591 0.4346; C 0.0967 0.9451 0.3925; C 0.8017 0.7740 0.4780; C 0.2428 0.6740 0.4421; C 0.2375 0.5884 0.4177; C 0.1758 0.6727 0.4833; C 0.1659 0.5349 0.4435; C 0.1277 0.5871 0.4841; C 0.2681 0.8558 0.1107; C 0.3574 0.8531 0.0815; C 0.2413 0.7668 0.1207; C 0.5334 0.9013 0.0523; C 0.4103 0.0145 0.0886; C 0.0811 0.6652 0.1127; C 0.0845 0.8025 0.1701; C 0.4162 0.9274 0.0576; C 0.1525 0.7288 0.1488; C 0.6084 0.6626 0.0973; C 0.5974 0.5712 0.0820; C 0.5525 0.6755 0.1420; C 0.5342 0.5282 0.1170; C 0.5053 0.5928 0.1539; H 0.4241 0.1090 0.1959; H 0.6525 0.2662 0.1438; H 0.5146 0.2471 0.1182; H 0.5863 0.1674 0.1612; H 0.7071 0.3024 0.2383; H 0.6384 0.2070 0.2597; H 0.6079 0.3160 0.2828; H 0.3268 0.0015 0.2740; H 0.2912 0.9940 0.2045; H 0.1982 0.9580 0.2479; H 0.0913 0.0688 0.2951; H 0.1188 0.1854 0.2920; H 0.2148 0.1138 0.3277; H 0.5309 0.3598 0.1922; H 0.1466 0.1067 0.2080; H 0.2567 0.4828 0.1600; H 0.1732 0.5741 0.2377; H 0.1708 0.3174 0.1565; H 0.0351 0.4667 0.2802; H 0.0340 0.3064 0.2298; H 0.9067 0.9507 0.4562; H 0.2517 0.8768 0.4054; H 0.2412 0.9554 0.3529; H 0.1743 0.8500 0.3439; H 0.0562 0.0489 0.4473; H 0.1688 0.0746 0.4132; H 0.1827 0.9949 0.4657; H 0.8442 0.6335 0.4868; H 0.7502 0.6705 0.5296; H 0.8895 0.6996 0.5435; H 0.7260 0.7055 0.4076; H 0.6878 0.8205 0.4115; H 0.6334 0.7397 0.4522; H 0.0448 0.9740 0.3585; H 0.7805 0.8297 0.5032; H 0.2890 0.7312 0.4311; H 0.2775 0.5682 0.3840; H 0.1609 0.7291 0.5084; H 0.1416 0.4672 0.4324; H 0.0701 0.5656 0.5105; H 0.2262 0.9151 0.1220; H 0.5751 0.9561 0.0342; H 0.5370 0.8414 0.0275; H 0.5785 0.8878 0.0913; H 0.4519 0.0686 0.0698; H 0.4505 0.0060 0.1291; H 0.3261 0.0358 0.0905; H 0.0395 0.7018 0.0787; H 0.0188 0.6352 0.1344; H 0.1290 0.6112 0.0976; H 0.0200 0.7726 0.1902; H 0.0455 0.8447 0.1379; H 0.1336 0.8460 0.1982; H 0.3737 0.9382 0.0175; H 0.1911 0.6895 0.1826; H 0.6497 0.7144 0.0775; H 0.6275 0.5405 0.0480; H 0.5437 0.7387 0.1621; H 0.5087 0.4587 0.1145; H 0.4550 0.5810 0.1853"}, "gas": {"Ti(C9H15N2)(C5H5)Cl2": {"search": "The learned potential OrbMol-v2 relaxed 48 shaken starts, with any groups turned, and no other isomer tried. DFT relaxed the shape that it has in the crystal's start, and the potential's lowest. The second ended lower, by 5.3 kJ/mol. One ring was then turned halfway to its next atom and it was relaxed again, which gained under 0.3 kJ/mol, if anything.", "ligand_atoms_at_bonding_distance": "Ti has 5 C and 2 Cl and 2 N", "dipole_D": 4.91, "structure_Å": "Ti 0.584 -0.400 0.769; Cl 0.115 0.679 2.712; Cl 2.735 0.289 0.518; N 0.071 0.348 -1.046; N -0.967 0.503 -0.176; C -1.623 1.244 -2.159; C -0.296 0.785 -2.264; C -2.017 1.041 -0.823; C 1.356 -0.556 -3.596; C 1.686 1.928 -3.257; C -3.808 0.213 0.728; C -3.102 2.642 0.752; C 0.655 0.799 -3.425; C -3.295 1.387 -0.117; C 0.313 -2.507 -0.295; C -0.771 -2.345 0.612; C 1.511 -2.566 0.460; C -0.239 -2.305 1.925; C 1.173 -2.429 1.832; H -2.223 1.682 -2.954; H 2.024 -0.537 -4.470; H 0.627 -1.370 -3.740; H 1.966 -0.786 -2.708; H 2.357 1.971 -4.128; H 2.295 1.755 -2.356; H 1.192 2.906 -3.151; H -3.083 -0.034 1.519; H -3.972 -0.684 0.111; H -4.762 0.474 1.211; H -2.751 3.493 0.150; H -2.354 2.447 1.538; H -4.050 2.925 1.236; H 0.054 1.004 -4.328; H -4.041 1.614 -0.899; H 0.239 -2.535 -1.379; H -1.817 -2.228 0.342; H 2.517 -2.641 0.057; H -0.805 -2.146 2.839; H 1.875 -2.374 2.661"}}}, "run_times": ["r²SCAN single point on a molecule, to choose its spin, in VASP (39 atoms): 79 s on 16 vCPUs (AMD EPYC).", "rev-vdW-DF2 relaxation of a crystal and its cell in VASP, 2 runs (468 atoms): 6,667 to 11,198 s each on 32 vCPUs (AMD EPYC, Intel Xeon).", "single points on a crystal, up to r²SCAN+rVV10, in VASP (468 atoms): 3,230 s on 32 vCPUs (AMD EPYC).", "single points on a crystal, up to PBE0, in VASP (468 atoms): 37,776 s on 32 vCPUs (AMD EPYC).", "rev-vdW-DF2 single point on a molecule in its crystal's shape, in VASP, 3 runs (39 atoms): 130 to 158 s each on 16 vCPUs (AMD EPYC, Intel Xeon).", "a search of a molecule's shapes, with the learned potential OrbMol-v2 (39 atoms): 288 s on 8 vCPUs (AMD EPYC).", "rev-vdW-DF2 relaxation of a molecule in VASP, 3 runs (39 atoms): 970 to 2,356 s each on 16 vCPUs (Intel Xeon).", "single points on a molecule, up to r²SCAN+rVV10, in VASP (39 atoms): 375 s on 16 vCPUs (AMD EPYC).", "single points on a molecule, up to PBE0, in VASP (39 atoms): 230 s on 16 vCPUs (Intel Xeon)."]}